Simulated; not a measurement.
{"formula": "GdCr4Al8", "space_group": "I4/mmm", "property": "orbital make-up of the electronic states", "method": {"name": "r²SCAN, with Löwdin's projections of the states", "program": "our DFT code", "known_error": "In our tests on 61 crystals, our DFT code and VASP agreed within 0.05 eV on a centre and 1 point on a share nine times in ten, but another choice of orbitals often changes a share by 10 to 60% of itself, and typically moves a centre by 0.1 eV, or by 0.3 for an early metal's d and 0.7 for a metal's p."}, "notes": ["Our DFT code projects the states on free atoms' orbitals, made orthogonal by Löwdin's method, and our own script averages over energy, so counts and shares are approximate.", "A shell's centre is the mean energy of the middle 80% of its filled states, over all its element's atoms, and its marks are the means around their 10% and 90% points. Its count includes its share of the bonds, so a formally empty shell has one too.", "r²SCAN puts Gd's filled 4f states about 3 eV too high, and its empty ones too low.", "Energies are from the Fermi level, and states are counted down to −12 eV, or −17 for Gd 5d, Cr 3d and Al 3p. A shell may have gaps between its marks, so its centre is a mean and needn't be a level. Weight in a distant band can pull a mark far out, and the centre too.", "Densities of states are of both spins, and are converged to about 5%, except beside narrow peaks and in dips. Those at the Fermi level are averaged over about 0.1 eV, so beside a steep edge they take in its tail.", "The rest of the states lies in shells that aren't named, such as most elements' outer s, or in no orbital, as between the atoms. Most metals' empty p shells aren't projected on, so their neighbours' counts and shares take in part of that weight.", "The d shell of Gd is wide enough to take in part of the neighbours' states, so its weight in the filled states and at the Fermi level can be too high.", "These states are calculated without spin–orbit coupling, which would split Gd 4f.", "The remaining notes are on the crystal's structure and ground state.", "r²SCAN puts the magnetic metals Cr, Fe and Co too low in energy beside many of their compounds, so one that has been made can seem unstable, most of all where that element is among its competing phases.", "r²SCAN can give a metal moments that are too large, or that the real one lacks, and can choose the wrong order."], "caution": "The crystal's structure or ground state is in some doubt; see the notes after the results.", "structure": {"cell": {"a": 9.035, "c": 5.194}, "sites": [["Gd", "2a", 0, 0, 0], ["Cr", "8f", 0.25, 0.25, 0.25], ["Al", "8i", 0.3491, 0, 0], ["Al", "8j", 0.2742, 0.5, 0]], "relaxed_in": "r²SCAN", "starting_structure": "a calculated one from the Materials Project"}, "values": {"filled_shells": {"Gd 5d": {"electrons_per_atom": 2.4, "centre_eV": -2.48, "lower_mark_eV": -6.0, "upper_mark_eV": -0.6}, "Gd 4f": {"electrons_per_atom": 7.0, "centre_eV": -5.36, "lower_mark_eV": -5.4, "upper_mark_eV": -5.3}, "Cr 3d": {"electrons_per_atom": 5.1, "centre_eV": -2.45, "lower_mark_eV": -4.3, "upper_mark_eV": -1.1}, "Al 3p": {"electrons_per_atom": 2.2, "centre_eV": -3.63, "lower_mark_eV": -7.6, "upper_mark_eV": -1.0}}, "states_at_the_fermi_level_per_eV_per_atom": 0.27, "mean_states_per_eV_per_atom_in_ranges_from_the_fermi_level": {"−1.5 to 0 eV": 0.41, "−0.3 to 0 eV": 0.25, "0 to 0.3 eV": 0.3, "0 to 1.5 eV": 0.69}, "shares_at_the_fermi_level_percent": {"Cr 3d": 44, "Al 3p": 31, "Gd 5d": 12, "Gd 4f": 1, "the rest": 13}, "states_at_the_fermi_level_per_eV_per_atom_of_its_element": {"Gd 5d": 0.41, "Gd 4f": 0.024, "Cr 3d": 0.39, "Al 3p": 0.14}}, "ground_state": {"method": "r²SCAN", "program": "our DFT code", "energy_above_hull_meV_per_atom": 2, "magnetic_order": "antiferromagnetic"}, "notes_on_the_results": {"notes": ["Within 1.5 eV of the Fermi level the density of states, per eV and atom and averaged over about 0.1 eV, is highest (1.23) at the upper end of that range. Within 1.5 eV of the Fermi level it is lowest (0.23) at −0.20 eV.", "The remaining notes are on the crystal's structure and ground state.", "In its magnetic order, a distortion shifts atoms by up to 0.03 Å, which is averaged out in the structure that is given."]}, "run_times": {"this_property": ["Our DFT code, r²SCAN single point with density of states (26 atoms, 112 k-points, 832-point k-mesh for the density of states, spin-polarised): 2.8 min on 16 vCPUs (AMD EPYC)."]}}